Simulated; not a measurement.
{"formula": "C7H9ClO3", "space_group": "P2_1", "property": "band gap", "method": {"name": "HSE06, without phonons or spin–orbit coupling, but for the values that name the coupling", "program": "dft", "known_error": "In our tests on crystals of molecules or rare-gas atoms, HSE06's gap was 2 to 4.6 eV narrower than our G₀W₀'s and 3.8 narrower than one measured band gap, though 0.3 above one edge of absorption."}, "notes": ["HSE06's band edges were sought on its k-mesh, at points where the ground state's bands lie at or near their edges, and where its own levels pointed to a narrower gap. So a place that symmetry doesn't fix is usually taken from those bands, and is only rough.", "Coordinates of k are in the reciprocal axes of the conventional cell."], "values": {"band_gap_eV": 4.4, "gap_type": "indirect, but nearly direct", "valence_top_at": "near k = (0, 0.26, 0)", "conduction_bottom_at": "zone-boundary point k = (0.5, 0.5, −0.5)", "least_direct_gap_eV": 4.42, "least_direct_gap_at": "near k = (0, 0.43, 0.44)", "band_gap_with_spin_orbit_eV": 4.4}, "structure": {"cell": {"a": 11.803, "b": 4.642, "c": 13.915, "beta": 93.35}, "sites": [["C", "2a", -0.0043, 0, 0.212], ["C", "2a", 0.0381, 0.8737, 0.3065], ["C", "2a", 0.0387, 0.8321, 0.1265], ["C", "2a", 0.1239, 0.6844, 0.3181], ["C", "2a", 0.1631, 0.7434, 0.1414], ["C", "2a", 0.1846, 0.5867, 0.2361], ["C", "2a", 0.2049, 0.5766, 0.0563], ["C", "2a", 0.2582, 0.0464, 0.6779], ["C", "2a", 0.3023, 0.072, 0.7774], ["C", "2a", 0.3175, 0.1496, 0.606], ["C", "2a", 0.4074, 0.2522, 0.7974], ["C", "2a", 0.4318, 0.2933, 0.6208], ["C", "2a", 0.4624, 0.2015, 0.8971], ["C", "2a", 0.4884, 0.1993, 0.7172], ["H", "2a", 0.0273, 0.2214, 0.2087], ["H", "2a", 0.0288, 0.9716, 0.0628], ["H", "2a", 0.1057, 0.1327, 0.8797], ["H", "2a", 0.1548, 0.6873, 0.8147], ["H", "2a", 0.1508, 0.599, 0.3882], ["H", "2a", 0.1552, 0.3805, 0.0436], ["H", "2a", 0.1765, 0.9435, 0.6642], ["H", "2a", 0.1975, 0.7081, 0.9914], ["H", "2a", 0.2115, 0.9455, 0.1507], ["H", "2a", 0.2936, 0.5153, 0.0697], ["H", "2a", 0.3793, 0.4776, 0.7906], ["H", "2a", 0.4018, 0.2374, 0.952], ["H", "2a", 0.418, 0.5272, 0.6242], ["H", "2a", 0.4015, 0.384, 0.2803], ["H", "2a", 0.4349, 0.8299, 0.2697], ["H", "2a", 0.4929, -0.0199, 0.904], ["H", "2a", 0.4955, 0.9025, 0.4954], ["H", "2a", 0.4659, 0.8476, 0.0896], ["O", "2a", 0.0275, 0.0789, 0.889], ["O", "2a", 0.1239, 0.4986, 0.795], ["O", "2a", 0.2547, 0.9527, 0.8433], ["O", "2a", 0.2538, 0.3883, 0.2456], ["O", "2a", 0.4836, 0.4026, 0.2862], ["O", "2a", 0.5037, 0.2298, 0.5462], ["Cl", "2a", 0.0286, 0.4972, 0.5948], ["Cl", "2a", 0.2639, 0.1295, 0.4887]], "relaxed_in": "r²SCAN+rVV10", "starting_structure": "a measured one from the Crystallography Open Database"}, "ground_state": {"method": "r²SCAN+rVV10", "program": "dft", "energy_above_hull_meV_per_atom": 236, "band_gap_eV": 3.18, "magnetic_order": "none"}, "notes_on_the_results": {"notes": ["Spin–orbit coupling doesn't change the gap in r²SCAN on this structure, and so is taken not to change HSE06's.", "The remaining notes are on the crystal's structure and ground state.", "Its volume ends 9% smaller than in the measured structure from which it began. The calculation leaves out thermal and zero-point expansion."]}, "run_times": {"this_property": ["HSE06 single point with band energies (80 atoms, 8 k-points, bands at 7 k-points): 86 s on 32 vCPUs (Intel Xeon).", "r²SCAN single point, 2 runs (80 atoms): 18 s (12 k-points) and 46 s (56 k-points) on 16 vCPUs (Intel Xeon).", "r²SCAN single point with band energies, 2 runs (80 atoms, 12 k-points): 34 s (bands at 66 k-points) and 92 s (bands at 63 k-points) on 16 vCPUs.", "r²SCAN+SOC single point with band energies (80 atoms, 12 k-points, with a search for the band edges over many further k-points): 6.0 min on 16 vCPUs (Intel Xeon).", "Together these used 3.2 vCPU-hours.", "Of these, the runs added for a study of the band edges with spin–orbit coupling (methods run: r²SCAN, r²SCAN+SOC) used 2.5 vCPU-hours.", "A calculation may also rest on runs that weren't added for it."]}}